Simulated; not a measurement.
{"material": "amorphous SiO₂/largely crystalline HfO₂ with an oxide layer of 75% Nb and 25% Mg", "family": "dipole layers between amorphous silica and largely crystalline hafnia", "design": {"dopant": "Mg", "codopant": "Nb", "share": 75}, "added_cations_1e14_per_cm2": {"Mg": 1.81, "Nb": 5.44}, "method": "Learned potentials made this structure. NEP89 quenched the two films, and PET-MAD relaxed them, and then, with every mass set to 25 u, melted the middle of the stack at 5000 K, held it at 3200 K for 4.5 ps, cooled it to 1400 K in 9 ps and then to 100 K, and relaxed it. r²SCAN at 500 eV (PAW, Γ point, dipole correction) then relaxed it for up to 12 steps, towards 0.12 eV/Å. Atoms tagged 0 stayed where the potentials put them, and those tagged 2 moved as one body. The undoped stacks' and crystalline oxides' values were calculated beforehand in the DFT code, with the same PAW files. A threshold shift is the vacuum step of a blank, which is the same stack with a layer of HfO₂, less this stack's.", "check_against_measurements": "This method missed its check: for six elements, differences between mean shifts were 0.32 V off, where 0.25 was allowed and predicting no change gives 0.44. That supports a large change's direction, and not its size. The other quantities are unchecked. No measured shift was compared for Nb.", "limits": "There is no silicon channel, gate metal or fixed charge, and the layer was put at the interface by hand. The potentials have no explicit long-range electrostatics. PET-MAD's energies favour large dipoles more than r²SCAN's do, so it probably exaggerates differences between layers. The slab's free faces can set its gap. The melt's height is fixed by an assumed volume for each oxide, which the added thickness mostly repeats.", "note": "This is one small glass. Its step scatters from glass to glass by 0.6 to 1.2 V, depending on the layer, so only the mean of many is a prediction. A state's shares are as the DFT code divides it among the atoms, and another division would give other shares.", "zero_of_the_shifts": "The blank only adds HfO₂ to HfO₂, which should shift nothing, yet its vacuum step lies 0.26 ± 0.05 V from that of the stack with no layer, for an unknown cause. So the zero of these shifts is unsure by about that much, and those from the blank were mostly more negative than the measured ones. This layer's mean shift is negative from the blank and positive from the stack with no layer, so the calculation doesn't show which way it moves a threshold.", "threshold_shift_of_all_cells_V": {"mean": -0.23, "standard_error": 0.07, "cells": 128, "mean_from_the_stack_with_no_layer": 0.035}, "r2SCAN": {"vacuum_step_hafnia_less_silica_eV": -1.493, "slab_gap_eV": 2.867, "highest_filled_state_shares": {"O": 0.96, "Si": 0.0, "Hf": 0.04, "Nb": 0.0, "Mg": 0.0}, "lowest_empty_state_shares": {"O": 0.3, "Si": 0.03, "Hf": 0.0, "Nb": 0.67, "Mg": 0.0}, "threshold_shift_V": -0.152, "largest_force_left_eV_per_angstrom": 0.093, "dopants": {"Mg": {"effective_coordination_number": 3.75, "oxygen_bond_angstrom": 1.969, "share_of_its_oxygens_on_Si": 0.38, "share_of_its_oxygens_on_Hf": 0.25}, "Nb": {"effective_coordination_number": 4.39, "oxygen_bond_angstrom": 1.897, "share_of_its_oxygens_on_Si": 0.38, "share_of_its_oxygens_on_Hf": 0.29}}, "Si_O_Si_bridges": 41, "oxygens_on_one_Si": 14, "O_O_bonds": 0}, "structure_from_the_learned_potentials": {"cell_angstrom": [10.5, 10.5, 29.0], "elements": "O Si Si O O Si Si O O Si O O Si O O O O O Si O O O O O O O O O Si O O Si O O O Si Si O O O Si O O O Si O O Si O O Si Si Si O Si O O O O Si O O Si Si Si O Si Si O O O O O O Hf O Hf Hf O O O O Hf Hf O Hf O O O O O O Hf Hf O O Hf Hf O O Hf O O Hf Hf O O O O Hf Hf O O Hf O O Hf O O O O O Hf O O Hf O Hf O Hf O O O O Hf O O O Hf O O O O Hf Nb O O O Nb O Nb O O O O Nb O O O O O Mg Mg O O Nb O Nb O", "tags": "0111010000010110100011110101010100000000111101111010001110010101110110011122112221212211122212112211221222211112112111221212121112222212112211211111111111111111111111111", "positions_angstrom": [[0.079, 10.281, 7.516], [9.115, 1.881, 10.836], [7.808, 5.484, 10.657], [1.128, 3.482, 9.624], [1.404, 2.57, 7.313], [6.849, 3.163, 8.991], [5.028, 10.358, 6.881], [2.867, 2.865, 5.202], [10.083, 4.404, 7.536], [9.795, 4.608, 5.925], [2.537, 8.238, 8.285], [8.155, 2.608, 9.771], [1.362, 2.436, 5.691], [8.266, 6.981, 10.078], [0.938, 9.144, 10.013], [9.0, 10.304, 5.357], [5.898, 8.011, 10.265], [5.268, 10.115, 8.46], [1.043, 3.939, 8.112], [8.203, 4.44, 5.573], [8.36, 9.335, 9.145], [5.438, 7.975, 12.906], [10.286, 2.653, 11.678], [8.681, 6.569, 14.346], [4.459, 1.349, 6.577], [6.1, 5.313, 14.951], [0.972, 0.906, 5.301], [3.416, 0.696, 9.933], [0.024, 10.211, 5.879], [1.728, 4.821, 11.642], [4.045, 9.175, 6.348], [3.012, 1.784, 13.162], [6.815, 3.069, 7.357], [0.403, 8.743, 5.358], [2.076, 5.134, 7.718], [9.358, 0.05, 8.569], [3.682, 5.298, 7.939], [0.218, 3.483, 5.164], [10.279, 6.094, 5.475], [7.656, 1.917, 5.238], [4.776, 7.818, 11.47], [2.355, 4.218, 15.951], [6.93, 5.761, 11.993], [2.336, 2.329, 11.754], [0.621, 7.326, 6.098], [3.707, 5.218, 9.555], [4.069, 2.724, 13.9], [5.047, 0.703, 9.709], [5.87, 0.23, 11.038], [2.228, 7.192, 5.887], [6.147, 4.477, 16.323], [4.264, 2.882, 6.048], [7.805, 0.562, 6.102], [8.265, 0.832, 7.648], [7.068, 0.01, 12.143], [5.579, 2.212, 9.404], [6.853, 4.704, 9.539], [6.435, 10.212, 6.098], [4.238, 3.925, 7.306], [2.727, 5.791, 10.709], [4.31, 6.599, 7.186], [1.427, 6.646, 10.057], [3.308, 7.849, 6.896], [1.183, 3.308, 11.21], [1.146, 7.915, 8.978], [9.924, 0.866, 9.839], [7.058, 3.302, 5.786], [7.533, 8.406, 10.227], [9.53, 1.52, 14.999], [5.545, 3.432, 5.169], [0.199, 7.421, 7.682], [8.195, 1.17, 11.957], [9.542, 0.279, 20.222], [6.854, 7.555, 19.255], [4.203, 3.747, 22.31], [0.321, 3.75, 23.785], [8.779, 9.05, 19.421], [5.161, 5.51, 19.457], [5.618, 5.502, 21.827], [3.089, 5.497, 22.022], [2.763, 0.246, 23.833], [1.617, 3.21, 19.556], [6.866, 1.996, 23.411], [1.936, 5.175, 20.05], [8.34, 5.498, 22.022], [6.867, 8.996, 23.411], [0.726, 7.163, 16.114], [2.796, 8.782, 18.212], [1.879, 1.762, 14.364], [8.012, 7.246, 23.834], [5.572, 3.75, 23.782], [5.616, 2.0, 21.825], [3.208, 1.92, 19.306], [1.618, 8.995, 23.412], [1.36, 9.973, 15.582], [6.878, 4.29, 19.682], [1.617, 5.496, 23.413], [4.204, 7.248, 22.312], [8.45, 8.895, 17.516], [10.355, 2.188, 17.395], [1.617, 1.996, 23.41], [0.322, 0.25, 23.784], [4.385, 0.018, 15.524], [9.454, 3.747, 22.31], [9.454, 7.249, 22.311], [0.321, 7.252, 23.786], [0.367, 2.001, 21.827], [0.618, 7.175, 13.044], [1.551, 0.696, 19.546], [1.432, 7.158, 17.987], [8.788, 5.452, 19.403], [3.09, 8.996, 22.022], [7.608, 3.68, 16.403], [7.137, 7.464, 17.222], [8.013, 0.246, 23.833], [8.272, 1.943, 18.564], [5.42, 9.09, 19.461], [8.448, 6.012, 17.588], [2.762, 7.244, 23.835], [3.089, 1.999, 22.021], [3.044, 5.795, 18.516], [8.339, 8.998, 22.022], [6.744, 6.671, 13.729], [2.763, 3.746, 23.836], [4.538, 7.291, 20.221], [9.453, 0.248, 22.309], [3.921, 10.489, 20.167], [6.785, 2.07, 19.859], [3.973, 3.973, 20.193], [4.202, 0.248, 22.31], [5.571, 0.251, 23.783], [0.368, 5.502, 21.828], [8.339, 1.998, 22.021], [5.571, 7.25, 23.786], [1.903, 9.22, 20.017], [0.368, 9.0, 21.826], [5.8, 5.615, 17.486], [6.934, 10.37, 19.809], [6.868, 5.496, 23.412], [5.618, 9.0, 21.828], [9.187, 7.223, 20.272], [2.942, 1.605, 17.327], [8.013, 3.746, 23.835], [10.409, 1.996, 19.406], [3.293, 2.807, 15.77], [3.828, 6.476, 11.63], [9.241, 4.902, 11.013], [1.839, 7.238, 20.266], [6.104, 10.021, 15.511], [0.342, 5.622, 18.831], [10.227, 7.553, 14.563], [9.619, 9.312, 14.325], [0.897, 10.476, 12.495], [5.197, 1.978, 18.887], [3.454, 0.317, 12.664], [8.618, 2.096, 16.627], [7.238, 0.781, 16.329], [0.291, 8.722, 18.821], [9.502, 3.681, 20.215], [6.665, 8.147, 15.296], [5.637, 9.092, 17.457], [2.905, 10.141, 16.774], [0.032, 6.167, 11.519], [6.594, 10.481, 13.68], [3.491, 8.802, 11.124], [0.368, 0.317, 14.351], [7.777, 9.095, 11.696], [2.315, 10.206, 11.171], [5.011, 3.346, 16.403]]}, "structure_after_r2SCAN": {"cell_angstrom": [10.5, 10.5, 29.0], "elements": "O Si Si O O Si Si O O Si O O Si O O O O O Si O O O O O O O O O Si O O Si O O O Si Si O O O Si O O O Si O O Si O O Si Si Si O Si O O O O Si O O Si Si Si O Si Si O O O O O O Hf O Hf Hf O O O O Hf Hf O Hf O O O O O O Hf Hf O O Hf Hf O O Hf O O Hf Hf O O O O Hf Hf O O Hf O O Hf O O O O O Hf O O Hf O Hf O Hf O O O O Hf O O O Hf O O O O Hf Nb O O O Nb O Nb O O O O Nb O O O O O Mg Mg O O Nb O Nb O", "tags": "0111010000010110100011110101010100000000111101111010001110010101110110011122112221212211122212112211221222211112112111221212121112222212112211211111111111111111111111111", "positions_angstrom": [[0.079, 10.281, 7.516], [9.11, 1.881, 10.812], [7.759, 5.527, 10.577], [1.076, 3.503, 9.621], [1.404, 2.57, 7.313], [6.823, 3.159, 8.985], [5.028, 10.358, 6.881], [2.867, 2.865, 5.202], [10.083, 4.404, 7.536], [9.795, 4.608, 5.925], [2.537, 8.238, 8.285], [8.117, 2.606, 9.783], [1.362, 2.436, 5.691], [8.18, 6.991, 9.914], [0.865, 9.139, 9.968], [9.0, 10.304, 5.357], [5.831, 8.034, 10.205], [5.268, 10.115, 8.46], [1.043, 3.939, 8.112], [8.203, 4.44, 5.573], [8.336, 9.383, 9.172], [5.338, 8.09, 12.84], [10.245, 2.694, 11.674], [8.641, 6.673, 14.224], [4.459, 1.349, 6.577], [6.012, 5.434, 14.762], [0.972, 0.906, 5.301], [3.392, 0.717, 9.872], [0.024, 10.211, 5.879], [1.697, 4.837, 11.639], [4.045, 9.175, 6.348], [3.021, 1.798, 13.056], [6.815, 3.069, 7.357], [0.403, 8.743, 5.358], [2.076, 5.134, 7.718], [9.358, 0.05, 8.569], [3.682, 5.298, 7.939], [0.218, 3.483, 5.164], [10.279, 6.094, 5.475], [7.656, 1.917, 5.238], [4.704, 7.856, 11.407], [2.349, 4.338, 15.726], [6.878, 5.872, 11.891], [2.32, 2.35, 11.666], [0.621, 7.326, 6.098], [3.696, 5.21, 9.556], [4.078, 2.778, 13.737], [5.021, 0.716, 9.679], [5.866, 0.234, 10.984], [2.228, 7.192, 5.887], [6.107, 4.62, 16.142], [4.264, 2.882, 6.048], [7.805, 0.562, 6.102], [8.265, 0.832, 7.648], [7.05, -0.011, 12.088], [5.544, 2.223, 9.377], [6.808, 4.701, 9.502], [6.435, 10.212, 6.098], [4.238, 3.925, 7.306], [2.712, 5.792, 10.703], [4.31, 6.599, 7.186], [1.426, 6.64, 10.032], [3.308, 7.849, 6.896], [1.146, 3.333, 11.2], [1.139, 7.912, 8.964], [9.953, 0.916, 9.798], [7.058, 3.302, 5.786], [7.468, 8.407, 10.177], [9.492, 1.663, 14.823], [5.545, 3.432, 5.169], [0.199, 7.421, 7.682], [8.231, 1.092, 11.906], [9.52, 0.4, 20.026], [6.856, 7.722, 19.079], [4.186, 3.854, 22.111], [0.304, 3.856, 23.586], [8.781, 9.161, 19.236], [5.156, 5.62, 19.266], [5.601, 5.609, 21.628], [3.071, 5.604, 21.823], [2.745, 0.352, 23.634], [1.591, 3.325, 19.393], [6.849, 2.103, 23.212], [1.942, 5.292, 19.855], [8.323, 5.604, 21.824], [6.85, 9.102, 23.212], [0.731, 7.275, 15.935], [2.796, 8.899, 18.035], [1.886, 1.808, 14.25], [7.995, 7.352, 23.635], [5.554, 3.857, 23.584], [5.598, 2.106, 21.626], [3.19, 2.045, 19.149], [1.6, 9.101, 23.213], [1.226, 10.114, 15.546], [6.873, 4.413, 19.471], [1.6, 5.602, 23.214], [4.187, 7.354, 22.113], [8.437, 9.046, 17.331], [10.323, 2.404, 17.202], [1.6, 2.103, 23.212], [0.304, 0.356, 23.585], [4.328, 0.201, 15.411], [9.437, 3.854, 22.112], [9.436, 7.355, 22.112], [0.303, 7.358, 23.588], [0.349, 2.107, 21.628], [0.592, 7.27, 12.916], [1.528, 0.803, 19.336], [1.429, 7.278, 17.795], [8.814, 5.558, 19.198], [3.072, 9.103, 21.824], [7.58, 3.858, 16.21], [7.138, 7.604, 17.055], [7.995, 0.352, 23.634], [8.249, 2.033, 18.35], [5.412, 9.214, 19.298], [8.451, 6.161, 17.407], [2.745, 7.35, 23.636], [3.072, 2.105, 21.822], [3.052, 5.9, 18.329], [8.322, 9.104, 21.824], [6.702, 6.818, 13.607], [2.746, 3.853, 23.637], [4.53, 7.401, 20.029], [9.436, 0.354, 22.11], [3.898, 10.599, 19.983], [6.787, 2.17, 19.676], [3.963, 4.083, 20.002], [4.185, 0.354, 22.111], [5.553, 0.358, 23.584], [0.351, 5.608, 21.629], [8.322, 2.105, 21.822], [5.553, 7.357, 23.587], [1.899, 9.333, 19.829], [0.35, 9.107, 21.628], [5.801, 5.766, 17.303], [6.914, 10.497, 19.65], [6.85, 5.602, 23.213], [5.6, 9.107, 21.629], [9.174, 7.324, 20.076], [2.903, 1.77, 17.183], [7.996, 3.852, 23.636], [10.397, 2.111, 19.198], [3.285, 2.922, 15.601], [3.8, 6.492, 11.623], [9.19, 4.959, 10.964], [1.821, 7.347, 20.062], [6.04, 10.162, 15.432], [0.35, 5.723, 18.627], [10.19, 7.655, 14.422], [9.581, 9.411, 14.165], [0.872, 10.548, 12.401], [5.186, 2.087, 18.731], [3.428, 0.32, 12.564], [8.583, 2.272, 16.439], [7.198, 0.956, 16.157], [0.28, 8.83, 18.631], [9.473, 3.772, 20.02], [6.63, 8.28, 15.162], [5.619, 9.243, 17.293], [2.832, 10.307, 16.634], [0.01, 6.19, 11.456], [6.538, 10.547, 13.6], [3.416, 8.798, 11.017], [0.308, 0.424, 14.242], [7.707, 9.027, 11.686], [2.268, 10.23, 11.091], [4.99, 3.479, 16.266]]}, "run_times": ["melt and quench of 2 cells with the learned potential PET-MAD, 64 runs (169 atoms): 3,470 to 7,090 s each on 4 vCPUs (AMD EPYC, Intel Xeon).", "r²SCAN relaxation, 128 runs (169 atoms): 114 to 1,054 s each on 16 vCPUs (AMD EPYC, Intel Xeon).", "HSE06 single point, 4 runs (169 atoms): 475 to 845 s each on 16 vCPUs (AMD EPYC, Intel Xeon)."]}